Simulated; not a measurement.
{"formula": "LiNbO3", "space_group": "R3c", "property": "point defect", "of": {"defect": "Ni on Nb's site"}, "method": {"name": "DD-RSH-CAM supercell at one k-point, with the atoms relaxed from where r²SCAN left them after a search in PBEsol, and corrected for its size", "program": "VASP 6.6.1, with our DFT code for the band gap and the permittivities, and pydefect 0.10.1 for the correction", "known_error": "Only four levels of V to Ni in semiconductors were checked, which were 0.5 eV from measured ones on average and up to 1.2; those tests had no relaxation in the hybrid. This method failed a later check on 3d metals on a host atom's site, though it would have passed without the cases in Ge. It missed 4 of 13 measured levels, and we allowed at most a fifth. With each missed one put at a band edge, it was off by 27% of the gap on average, and a guess of mid-gap by 28%. That leaves out 32 more, which it hadn't settled or hadn't been run for. Of the 8 in hosts other than Ge it missed 1, and was off by 19%, against that guess's 23%."}, "notes": ["Charges from +3 to −4 were calculated, in a supercell of 80 atoms whose images lie 10.3 Å apart. There, at one mean-value k-point, away from Γ, VASP relaxed 53 defect structures with PBEsol, and then, with r²SCAN, the best at each charge that the defect held. A relaxation stops, often at its first step in the second functional, once it is predicted to gain under 4 meV more in the first or 8 meV in the second, and that gain is counted. One that runs out of steps may have up to 50 meV left. The size correction (after Kumagai and Oba) uses a static permittivity of 24 to 39 by axis.", "The remaining notes are on the crystal's structure and ground state.", "In a wide-gap oxide of Ti, V, Nb, Ta, Mo or W, the gap in r²SCAN is typically 0 to 15% below the measured edge of absorption, by our tests."], "caution": "Some of these results are doubtful; see the notes after them.", "structure": {"cell": {"a": 5.137, "c": 13.885}, "sites": [["Li", "6a", 0, 0, 0], ["Nb", "6a", 0, 0, 0.2178], ["O", "18b", 0.0448, 0.3436, 0.2808]], "relaxed_in": "r²SCAN", "starting_structure": "a measured one from the Crystallography Open Database"}, "values": {"stable_charges": null, "transition_levels": null}, "ground_state": {"method": "r²SCAN", "program": "our DFT code", "energy_above_hull_meV_per_atom": 0, "magnetic_order": "none"}, "notes_on_the_results": {"notes": ["The defect's levels aren't settled, since at a charge of +1 a run didn't finish or didn't settle. The study goes on without counting those runs of the defect, so none of the numbers below is settled. That leaves no calculated state at a charge of +1, though one there may be stable. It may lie far lower, so any formation energy below may be far too high, and any charge beyond those that were calculated is a guess.", "VASP then relaxed the perfect cell and eight of the defect's structures in DD-RSH-CAM, on the same lattice. The perfect cell's atoms moved by up to 0.04 Å, which gained 0.47 eV, and the defect's structures were given the same moves beforehand. The valence-band top is the perfect cell's highest level, moved by r²SCAN's step from its k-point to the true top. The gap of 6.21 eV is DD-RSH-CAM's by our DFT code on r²SCAN's structure, plus the 0.15 eV by which relaxing widened it at the cell's k-point. DD-RSH-CAM's share of exact exchange falls from 100% at short range to 20% at long range, which is the inverse of the crystal's electronic permittivity, and is half way between at 0.3 Å. Where a band edge is made of d levels whose shell isn't full, DD-RSH-CAM's gap can be far too wide: by 1 to 3 eV in the monoxides from MnO to NiO (Liu et al., 2020, J. Phys.: Condens. Matter 32, 015502). In our tests it is 0.7 eV too wide in TiO₂, whose shell is empty, and in LiCoO₂, whose cobalt has no moment, it is 6.5 eV where HSE06 gives 4.2.", "Its levels in DD-RSH-CAM aren't settled, since not every run finished soundly.", "Counting from the valence-band top, the study from r²SCAN's energies, in HSE06's gap of 5.0 eV, has (+3/+2) at 0.33 eV; (+2/−1) unsettled at 1.49 eV; (−1/−2) at 2.23 eV; (−2/−3) at 2.31 eV; (−3/−4) at 4.82 eV. That puts (+3/+2) 4.71 eV, (−1/−2) 2.80 eV, (−2/−3) 2.73 eV and (−3/−4) 0.21 eV below HSE06's conduction-band bottom.", "These further numbers aren't settled. A state at a charge of +1 isn't counted, since the run of another spin didn't settle before the hybrid's own relaxation. If it is counted, then by DD-RSH-CAM's own states, at +2, +1, 0, −1, −3 and −4, (+2/0) lies 2.23 eV above the valence-band top, (0/−3) lies 2.54 eV above the valence-band top, (−3/−4) lies 0.91 eV below the conduction-band bottom and the uncounted state at a charge of +1 misses being stable by 2.18 eV.", "No functional gave this defect settled charges or levels, so there are none to compare."]}, "run_times": {"this_property": ["Our DFT code, r²SCAN DFPT permittivity and Born charges with their ground state (10 atoms, 108 k-points, further k-points of its own for the field's response): 11 s on 4 vCPUs (Intel Xeon).", "Our DFT code, RPA@r²SCAN dielectric matrix at one q-point with its ground state (10 atoms, 4 k-points, 950 empty bands, 150 eV screening cutoff): 3 s on 16 vCPUs (AMD EPYC).", "Our DFT code, DD-RSH-CAM single point (10 atoms, 4×4×4 k-mesh): 25 s on 16 vCPUs (AMD EPYC).", "Our DFT code, DD-RSH-CAM's screened stand-in single point with band energies (10 atoms, 4×4×4 k-mesh, bands at 5 k-points): 25 s on 16 vCPUs (AMD EPYC).", "Our DFT code, r²SCAN single point (10 atoms, 108 k-points): 6 s on 4 vCPUs (AMD EPYC).", "Our DFT code, HSE06 single point with band energies (10 atoms, 4×4×4 k-mesh, bands at 5 k-points): 23 s on 16 vCPUs (AMD EPYC).", "Our DFT code, r²SCAN single point with band energies (10 atoms, 6×6×6 k-mesh, bands at 4 k-points): 8 s on 4 vCPUs (AMD EPYC).", "Our DFT code, r²SCAN DFPT Γ-point phonons, permittivity and Born charges with their ground state (10 atoms, 108 k-points, further k-points of its own for the field's response): 26 s on 4 vCPUs (AMD EPYC 9R45).", "pydefect, finite-size charge corrections, 64 runs: 2 to 4 s each on 4 vCPUs, summing to 2.4 min.", "Its runs, timed or not, include those on the perfect crystal, and the semilocal search for the defect's structures."]}}